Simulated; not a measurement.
{"material": "amorphous SiO₂/largely crystalline HfO₂ with an oxide layer of 75% Ac and 25% Eu", "family": "dipole layers between amorphous silica and largely crystalline hafnia", "design": {"dopant": "Eu", "codopant": "Ac", "share": 75}, "added_cations_1e14_per_cm2": {"Ac": 5.44, "Eu": 1.81}, "method": "Learned potentials made this structure. NEP89 quenched the two films, and PET-MAD relaxed them, and then, with every mass set to 25 u, melted the middle of the stack at 5000 K, held it at 3200 K for 4.5 ps, cooled it to 1400 K in 9 ps and then to 100 K, and relaxed it. r²SCAN in VASP at 420 eV (PAW, Γ point, dipole correction) then relaxed it for up to 12 steps, towards 0.12 eV/Å. Atoms tagged 0 stayed where the potentials put them, and those tagged 2 moved as one body. A threshold shift is the vacuum step of a blank, which is the same stack with a layer of HfO₂, less this stack's. The learned potential is poor for open 4f shells, so it melted Y in place of Eu, and only the DFT relaxation tells the two apart. There Eu is trivalent, with its 4f electrons held in the core, so their levels are left out of the gap. Our DFT code has no PAW file of Eu, Gd or Yb with 4f in the core, so VASP calculated these cells. The undoped ones are our DFT code's.", "check_against_measurements": "This method missed its check: for six elements, differences between mean shifts were 0.32 V off, where 0.25 was allowed and predicting no change gives 0.44. That supports a large change's direction, and not its size. The other quantities are unchecked. No measured shift was compared for Ac. No measured shift was compared for Eu.", "limits": "There is no silicon channel, gate metal or fixed charge, and the layer was put at the interface by hand. The potentials have no explicit long-range electrostatics. PET-MAD's energies favour large dipoles more than r²SCAN's do, so it probably exaggerates differences between layers. The slab's free faces can set its gap. The melt's height is fixed by an assumed volume for each oxide, which the added thickness mostly repeats.", "note": "This is one small glass. Its step scatters from glass to glass by 0.6 to 1.2 V, depending on the layer, so only the mean of many is a prediction. A state's shares are of its weight inside VASP's PAW spheres, and another division would give other shares.", "zero_of_the_shifts": "The blank only adds HfO₂ to HfO₂, which should shift nothing, yet its vacuum step lies 0.26 ± 0.05 V from that of the stack with no layer, for an unknown cause. So the zero of these shifts is unsure by about that much, and those from the blank were mostly more negative than the measured ones.", "threshold_shift_of_all_cells_V": {"mean": -0.591, "standard_error": 0.068, "cells": 127, "mean_from_the_stack_with_no_layer": -0.326}, "r2SCAN": {"vacuum_step_hafnia_less_silica_eV": -0.111, "slab_gap_eV": 3.574, "highest_filled_state_shares": {"O": 0.9, "Si": 0.0, "Hf": 0.03, "Ac": 0.07, "Eu": 0.0}, "lowest_empty_state_shares": {"O": 0.58, "Si": 0.34, "Hf": 0.0, "Ac": 0.07, "Eu": 0.02}, "threshold_shift_V": -1.795, "largest_force_left_eV_per_angstrom": 0.117, "dopants": {"Ac": {"effective_coordination_number": 5.61, "oxygen_bond_angstrom": 2.541, "share_of_its_oxygens_on_Si": 0.5, "share_of_its_oxygens_on_Hf": 0.42}, "Eu": {"effective_coordination_number": 4.73, "oxygen_bond_angstrom": 2.25, "share_of_its_oxygens_on_Si": 0.56, "share_of_its_oxygens_on_Hf": 0.22}}, "Si_O_Si_bridges": 42, "oxygens_on_one_Si": 12, "O_O_bonds": 0}, "structure_from_the_learned_potentials": {"cell_angstrom": [10.5, 10.5, 30.0], "elements": "O O O O O Si O Si O O O O Si O Si O Si O Si O O O O Si O Si Si Si O Si O O O Si O Si Si O Si Si O O Si O O Si O Si O O O O O O O Si Si O O O O Si O O O O O O Si O O Si O Hf O O O O Hf Hf O O Hf O O Hf O O Hf O Hf O O O O O Hf O Hf O O O O O O O Hf O O O Hf Hf Hf O O Hf O Hf Hf O O O Hf Hf Hf O O O O O O Hf Hf Hf O O Hf O O O O O O Hf O Ac O Eu O O O Ac O O O Ac Eu O Ac O O O Ac Ac", "tags": "00010111010101100110000000010110111000000010110111001100010111111011110112222121121122112121222212112222122121122112121222111122211211121111121211111111111111111111", "positions_angstrom": [[1.98, 3.914, 8.071], [7.871, 2.614, 8.189], [5.545, 5.747, 6.693], [4.364, 7.879, 10.102], [4.013, 0.08, 6.113], [2.095, 3.357, 13.346], [5.409, 5.612, 10.412], [1.275, 5.733, 11.534], [9.98, 6.447, 5.311], [9.742, 0.909, 12.77], [4.756, 4.007, 8.461], [6.006, 1.991, 13.461], [0.583, 4.335, 8.801], [6.772, 8.892, 10.462], [2.571, 0.343, 12.75], [0.914, 9.46, 9.051], [7.845, 2.907, 6.574], [1.153, 4.352, 12.433], [1.846, 0.19, 9.706], [8.814, 4.104, 6.053], [8.344, 1.584, 5.739], [6.611, 7.559, 8.37], [1.002, 4.284, 5.657], [5.262, 9.753, 6.729], [1.362, 9.98, 6.537], [8.335, 0.04, 6.261], [10.143, 5.045, 6.152], [9.76, 0.692, 11.162], [5.351, 8.254, 6.106], [8.191, 6.272, 13.565], [9.478, 9.612, 11.004], [2.798, 0.661, 8.365], [0.447, 7.008, 11.996], [5.11, 0.92, 14.541], [3.637, 3.472, 12.867], [9.176, 7.733, 5.95], [5.084, 4.227, 6.891], [10.095, 8.07, 7.246], [2.203, 3.553, 6.483], [0.196, 9.522, 7.602], [6.27, 3.27, 6.323], [4.989, 9.603, 8.316], [5.202, 3.222, 12.703], [9.394, 0.018, 7.516], [8.658, 1.897, 10.713], [5.796, 4.162, 9.856], [2.123, 1.965, 6.178], [4.332, 6.617, 11.112], [4.203, 6.116, 15.044], [7.51, 4.18, 9.854], [6.756, 10.362, 6.6], [8.835, 9.25, 5.332], [1.729, 9.761, 13.584], [4.051, 0.396, 13.39], [10.26, 2.956, 8.973], [2.582, 0.539, 6.765], [6.294, 7.138, 6.823], [2.704, 10.479, 11.097], [7.734, 7.048, 6.142], [4.896, 6.885, 12.602], [8.071, 5.404, 12.194], [5.347, 6.056, 13.938], [8.508, 7.748, 13.0], [1.801, 1.789, 13.019], [0.624, 1.09, 10.34], [10.331, 5.324, 7.754], [5.502, 3.117, 11.087], [2.848, 6.003, 11.216], [8.651, 2.966, 9.495], [5.816, 4.509, 13.498], [3.7, 4.014, 6.075], [5.669, 8.568, 9.382], [8.964, 10.214, 20.483], [1.867, 7.444, 23.161], [5.364, 0.761, 24.689], [0.116, 1.074, 22.862], [5.363, 3.568, 24.627], [7.28, 5.3, 19.328], [8.867, 2.194, 23.156], [5.344, 1.105, 19.438], [1.69, 10.203, 20.221], [1.864, 0.761, 24.684], [3.625, 3.838, 20.494], [3.433, 7.778, 19.044], [5.368, 8.821, 24.635], [5.367, 7.445, 23.165], [1.9, 6.251, 17.192], [9.034, 0.346, 17.384], [3.617, 10.109, 24.26], [1.881, 7.731, 21.06], [0.118, 10.111, 24.258], [6.989, 2.446, 19.005], [3.616, 1.075, 22.869], [8.867, 6.008, 24.686], [5.362, 6.007, 24.688], [7.12, 8.853, 22.684], [2.05, 1.241, 18.614], [0.116, 6.327, 22.866], [8.638, 1.163, 19.091], [5.378, 7.728, 20.901], [1.865, 6.007, 24.682], [3.616, 6.328, 22.866], [1.863, 3.568, 24.621], [7.116, 6.329, 22.873], [7.235, 7.842, 19.02], [3.61, 3.597, 22.671], [0.114, 4.857, 24.251], [3.86, 2.5, 18.898], [0.116, 8.848, 22.68], [8.913, 6.69, 17.14], [0.274, 3.469, 20.492], [3.612, 4.858, 24.252], [5.365, 2.193, 23.16], [0.064, 1.877, 19.205], [10.18, 4.924, 19.154], [7.118, 10.111, 24.264], [5.346, 2.43, 21.034], [1.865, 2.193, 23.153], [7.097, 9.09, 20.566], [1.869, 8.819, 24.63], [8.865, 3.569, 24.625], [0.111, 3.599, 22.668], [1.911, 6.418, 19.223], [5.46, 6.508, 19.246], [0.147, 8.972, 20.624], [1.694, 0.059, 17.103], [7.114, 3.602, 22.674], [7.116, 1.078, 22.875], [8.868, 8.82, 24.638], [6.9, 10.396, 18.928], [9.549, 2.644, 15.345], [7.114, 4.858, 24.257], [6.948, 3.755, 20.577], [3.514, 9.17, 20.517], [8.865, 7.663, 21.023], [8.871, 0.762, 24.686], [8.9, 6.567, 19.059], [1.988, 2.418, 20.948], [8.822, 2.766, 20.939], [5.367, 7.242, 17.345], [9.52, 9.443, 15.103], [3.625, 8.851, 22.679], [0.215, 7.682, 19.089], [8.867, 7.447, 23.166], [5.313, 10.238, 20.926], [8.548, 7.364, 10.571], [3.82, 10.429, 18.839], [0.028, 0.688, 15.84], [5.886, 10.184, 15.22], [1.87, 3.82, 14.854], [6.804, 6.594, 14.457], [7.623, 8.804, 16.447], [3.783, 5.228, 18.874], [9.168, 5.371, 14.481], [1.856, 4.909, 20.578], [10.454, 4.67, 16.432], [10.25, 9.023, 13.133], [5.307, 4.96, 20.816], [8.586, 3.091, 13.35], [0.597, 5.236, 10.12], [4.469, 1.937, 15.603], [1.676, 2.933, 17.483], [3.639, 3.925, 16.576], [3.446, 8.106, 16.505]]}, "structure_after_r2SCAN": {"cell_angstrom": [10.5, 10.5, 30.0], "elements": "O O O O O Si O Si O O O O Si O Si O Si O Si O O O O Si O Si Si Si O Si O O O Si O Si Si O Si Si O O Si O O Si O Si O O O O O O O Si Si O O O O Si O O O O O O Si O O Si O Hf O O O O Hf Hf O O Hf O O Hf O O Hf O Hf O O O O O Hf O Hf O O O O O O O Hf O O O Hf Hf Hf O O Hf O Hf Hf O O O Hf Hf Hf O O O O O O Hf Hf Hf O O Hf O O O O O O Hf O Ac O Eu O O O Ac O O O Ac Eu O Ac O O O Ac Ac", "tags": "00010111010101100110000000010110111000000010110111001100010111111011110112222121121122112121222212112222122121122112121222111122211211121111121211111111111111111111", "positions_angstrom": [[1.98, 3.914, 8.071], [7.871, 2.614, 8.189], [5.545, 5.747, 6.693], [4.264, 7.821, 9.946], [4.013, 0.08, 6.113], [2.26, 3.257, 13.277], [5.513, 5.668, 10.301], [1.39, 5.583, 11.525], [9.98, 6.447, 5.311], [9.911, 0.953, 12.742], [4.756, 4.007, 8.461], [6.2, 2.079, 13.333], [0.583, 4.335, 8.801], [6.663, 8.879, 10.5], [2.77, 0.282, 12.744], [0.914, 9.46, 9.051], [7.845, 2.907, 6.574], [1.238, 4.151, 12.334], [1.86, 0.188, 9.703], [8.814, 4.104, 6.053], [8.344, 1.584, 5.739], [6.611, 7.559, 8.37], [1.002, 4.284, 5.657], [5.262, 9.753, 6.729], [1.362, 9.98, 6.537], [8.335, 0.04, 6.261], [10.143, 5.045, 6.152], [9.81, 0.734, 11.15], [5.351, 8.254, 6.106], [8.264, 6.336, 13.421], [9.503, 9.672, 10.926], [2.798, 0.661, 8.365], [0.675, 6.864, 12.107], [5.272, 1.052, 14.398], [3.708, 3.27, 12.556], [9.176, 7.733, 5.95], [5.084, 4.227, 6.891], [10.095, 8.07, 7.246], [2.203, 3.553, 6.483], [0.196, 9.522, 7.602], [6.27, 3.27, 6.323], [4.989, 9.603, 8.316], [5.299, 3.236, 12.563], [9.394, 0.018, 7.516], [8.693, 1.938, 10.707], [5.888, 4.207, 9.776], [2.123, 1.965, 6.178], [4.355, 6.588, 10.986], [4.276, 6.338, 14.845], [7.598, 4.29, 9.729], [6.756, 10.362, 6.6], [8.835, 9.25, 5.332], [2.08, 9.644, 13.638], [4.297, 0.472, 13.187], [10.26, 2.956, 8.973], [2.582, 0.539, 6.765], [6.294, 7.138, 6.823], [2.707, 10.432, 11.089], [7.734, 7.048, 6.142], [4.955, 7.004, 12.416], [8.085, 5.481, 12.047], [5.406, 6.178, 13.749], [8.628, 7.81, 12.884], [1.926, 1.657, 13.192], [0.676, 1.135, 10.306], [10.331, 5.324, 7.754], [5.674, 3.135, 10.969], [2.961, 5.806, 11.142], [8.663, 2.997, 9.485], [5.726, 4.596, 13.345], [3.7, 4.014, 6.075], [5.62, 8.55, 9.375], [9.308, 10.447, 20.043], [2.242, 7.739, 22.738], [5.739, 1.056, 24.266], [0.491, 1.369, 22.44], [5.738, 3.863, 24.204], [7.626, 5.574, 18.952], [9.242, 2.489, 22.733], [5.713, 1.377, 19.059], [2.061, 10.478, 19.882], [2.239, 1.056, 24.261], [3.979, 4.126, 20.111], [3.779, 8.082, 18.66], [5.743, 9.116, 24.212], [5.743, 7.74, 22.743], [2.205, 6.509, 16.893], [9.324, 0.572, 16.958], [3.992, 10.405, 23.838], [2.253, 8.021, 20.672], [0.493, 10.407, 23.836], [7.359, 2.705, 18.598], [3.991, 1.37, 22.446], [9.242, 6.304, 24.263], [5.737, 6.302, 24.266], [7.496, 9.148, 22.261], [2.408, 1.558, 18.37], [0.491, 6.622, 22.444], [8.98, 1.391, 18.64], [5.739, 8.006, 20.52], [2.24, 6.303, 24.259], [3.991, 6.623, 22.443], [2.238, 3.863, 24.199], [7.491, 6.624, 22.451], [7.596, 8.102, 18.668], [3.985, 3.893, 22.249], [0.489, 5.152, 23.828], [4.283, 2.791, 18.536], [0.491, 9.143, 22.258], [9.261, 6.928, 16.841], [0.659, 3.703, 20.016], [3.988, 5.153, 23.83], [5.74, 2.489, 22.737], [0.386, 1.998, 18.892], [10.438, 5.181, 18.838], [7.493, 10.406, 23.842], [5.743, 2.694, 20.644], [2.24, 2.488, 22.73], [7.45, 9.377, 20.174], [2.245, 9.114, 24.207], [9.24, 3.865, 24.202], [0.486, 3.894, 22.245], [2.283, 6.7, 18.876], [5.843, 6.769, 18.883], [0.507, 9.266, 20.222], [2.048, 0.483, 16.797], [7.49, 3.897, 22.251], [7.492, 1.374, 22.452], [9.243, 9.115, 24.215], [7.237, 10.645, 18.533], [9.894, 2.814, 15.166], [7.49, 5.154, 23.835], [7.33, 4.009, 20.162], [3.88, 9.448, 20.127], [9.234, 7.942, 20.648], [9.246, 1.057, 24.263], [9.257, 6.838, 18.745], [2.384, 2.668, 20.544], [9.196, 3.054, 20.544], [5.728, 7.461, 17.006], [9.913, 9.385, 14.927], [4.0, 9.147, 22.256], [0.569, 7.951, 18.739], [9.243, 7.742, 22.744], [5.689, 10.512, 20.545], [8.5, 7.394, 10.482], [4.159, 10.732, 18.51], [0.4, 0.804, 15.369], [5.959, 10.29, 15.115], [2.174, 3.884, 14.727], [6.868, 6.657, 14.264], [7.892, 8.974, 16.211], [4.131, 5.548, 18.573], [9.228, 5.426, 14.321], [2.197, 5.173, 20.211], [10.764, 4.922, 16.202], [10.545, 8.906, 12.966], [5.686, 5.202, 20.428], [8.718, 3.175, 13.294], [0.621, 5.228, 10.115], [4.626, 2.131, 15.379], [1.975, 3.476, 17.663], [3.946, 4.255, 16.391], [3.764, 8.485, 16.172]]}, "run_times": ["melt and quench of 2 cells with the learned potential PET-MAD, 64 runs (164 atoms): 3,180 to 7,196 s each on 4 vCPUs (AMD EPYC).", "r²SCAN relaxation in VASP, 128 runs (164 atoms): 1,221 to 12,076 s each on 16 vCPUs (AMD EPYC, Intel Xeon).", "HSE06 single point in VASP, 4 runs (164 atoms): 1,514 to 2,201 s each on 16 vCPUs (AMD EPYC)."]}